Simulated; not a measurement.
{"series": "Responses to fields and strains: HfO2 with n Sc on cation sites and n Ta on cation sites, in a cell of 32 formula units, stress-free", "what_changes": "the number n", "about": "These values are gathered from the members' own records, and the series may have further members that aren't given here. A pair of members is compared in the methods that have both. The methods disagree on it if two put it in opposite orders, each by more than any stated margin, and it's otherwise too close to tell if one is within that margin. Signs are counted likewise. A percentage is null where the mean size is within the margin. Agreement between methods doesn't show that they're right.", "quantities": [{"quantity": "the polar phase's mean static permittivity", "methods_and_checks": ["DFT, for one domain at 0 K, from structures that the learned potential PET-MAD proposed. Each functional has its own relaxations. Against measurements, the static permittivity of stress-free cells in r²SCAN+rVV10 had errors of −31 to +145% (8 values) in HfO2 and its alloys and −11 to +27% (6 values) in ZrO2 and its alloys."], "members": [{"member": "n = 0 (Hf32O64)", "r²SCAN+rVV10": 20.9, "r²SCAN": 21.6, "PBEsol": 22.3, "LDA": 21.1, "HSE06": 20.8}, {"member": "n = 1 (Hf30ScTaO64)", "r²SCAN+rVV10": 21.3, "r²SCAN": 22.0, "PBEsol": 22.6, "LDA": 21.4, "HSE06": 21.1}, {"member": "n = 2 (Hf28Sc2Ta2O64)", "r²SCAN+rVV10": 21.5, "r²SCAN": 22.2, "PBEsol": 22.9, "LDA": 21.6, "HSE06": 21.4}, {"member": "n = 4 (Hf24Sc4Ta4O64)", "r²SCAN+rVV10": 22.1, "r²SCAN": 22.9, "PBEsol": 23.5, "LDA": 22.1, "HSE06": 22.1}], "agreement": {"margin": 0.2, "all methods": {"on_each_member's_sign": {"agree": 4, "disagree": 0}, "on_each_pair's_order": {"agree": 5, "disagree": 0, "too_close_to_tell": 1}}, "r²SCAN against r²SCAN+rVV10": {"on_each_member's_sign": {"agree": 4, "disagree": 0}, "on_each_pair's_order": {"agree": 5, "disagree": 0, "too_close_to_tell": 1}, "mean_difference": 0.725, "mean_absolute_difference_as_percent_of_the_mean_size": 3.4, "mean_absolute_difference_in_changes_between_members_as_percent_of_their_mean_size": 7.9}, "PBEsol against r²SCAN+rVV10": {"on_each_member's_sign": {"agree": 4, "disagree": 0}, "on_each_pair's_order": {"agree": 5, "disagree": 0, "too_close_to_tell": 1}, "mean_difference": 1.38, "mean_absolute_difference_as_percent_of_the_mean_size": 6.4, "mean_absolute_difference_in_changes_between_members_as_percent_of_their_mean_size": 7.9}, "LDA against r²SCAN+rVV10": {"on_each_member's_sign": {"agree": 4, "disagree": 0}, "on_each_pair's_order": {"agree": 5, "disagree": 0, "too_close_to_tell": 1}, "mean_difference": 0.1, "mean_absolute_difference_as_percent_of_the_mean_size": 0.5, "mean_absolute_difference_in_changes_between_members_as_percent_of_their_mean_size": 15.8}, "HSE06 against r²SCAN+rVV10": {"on_each_member's_sign": {"agree": 4, "disagree": 0}, "on_each_pair's_order": {"agree": 5, "disagree": 0, "too_close_to_tell": 1}, "mean_difference": -0.1, "mean_absolute_difference_as_percent_of_the_mean_size": 0.5, "mean_absolute_difference_in_changes_between_members_as_percent_of_their_mean_size": 15.8}}}, {"quantity": "the polar phase's e33, in C/m²", "methods_and_checks": ["DFT, for one domain at 0 K, from structures that the learned potential PET-MAD proposed. Each functional has its own relaxations. Signs are for an axis along the polarisation, as counted from the fluorite structure. This quantity wasn't checked against measurements in HfO2 or ZrO2."], "members": [{"member": "n = 0 (Hf32O64)", "r²SCAN+rVV10": -1.4, "r²SCAN": -1.27, "PBEsol": -1.34, "LDA": -1.47, "HSE06": -1.3}, {"member": "n = 1 (Hf30ScTaO64)", "r²SCAN+rVV10": -1.38, "r²SCAN": -1.27, "PBEsol": -1.32, "LDA": -1.45, "HSE06": -1.3}, {"member": "n = 2 (Hf28Sc2Ta2O64)", "r²SCAN+rVV10": -1.38, "r²SCAN": -1.27, "PBEsol": -1.32, "LDA": -1.45, "HSE06": -1.31}, {"member": "n = 4 (Hf24Sc4Ta4O64)", "r²SCAN+rVV10": -1.39, "r²SCAN": -1.31, "PBEsol": -1.33, "LDA": -1.45, "HSE06": -1.36}], "agreement": {"margin": 0.015, "all methods": {"on_each_member's_sign": {"agree": 4, "disagree": 0}, "on_each_pair's_order": {"agree": 0, "disagree": 1, "too_close_to_tell": 5}}, "r²SCAN against r²SCAN+rVV10": {"on_each_member's_sign": {"agree": 4, "disagree": 0}, "on_each_pair's_order": {"agree": 0, "disagree": 0, "too_close_to_tell": 6}, "mean_difference": 0.107, "mean_absolute_difference_as_percent_of_the_mean_size": 7.7, "mean_absolute_difference_in_changes_between_members_as_percent_of_their_mean_size": null}, "PBEsol against r²SCAN+rVV10": {"on_each_member's_sign": {"agree": 4, "disagree": 0}, "on_each_pair's_order": {"agree": 2, "disagree": 0, "too_close_to_tell": 4}, "mean_difference": 0.06, "mean_absolute_difference_as_percent_of_the_mean_size": 4.3, "mean_absolute_difference_in_changes_between_members_as_percent_of_their_mean_size": null}, "LDA against r²SCAN+rVV10": {"on_each_member's_sign": {"agree": 4, "disagree": 0}, "on_each_pair's_order": {"agree": 2, "disagree": 0, "too_close_to_tell": 4}, "mean_difference": -0.0675, "mean_absolute_difference_as_percent_of_the_mean_size": 4.9, "mean_absolute_difference_in_changes_between_members_as_percent_of_their_mean_size": null}, "HSE06 against r²SCAN+rVV10": {"on_each_member's_sign": {"agree": 4, "disagree": 0}, "on_each_pair's_order": {"agree": 0, "disagree": 0, "too_close_to_tell": 6}, "mean_difference": 0.07, "mean_absolute_difference_as_percent_of_the_mean_size": 5.0, "mean_absolute_difference_in_changes_between_members_as_percent_of_their_mean_size": null}}}, {"quantity": "the polar phase's d33 with its plane clamped, in pm/V", "methods_and_checks": ["DFT, for one domain at 0 K, from structures that the learned potential PET-MAD proposed. Each functional has its own relaxations. Signs are for an axis along the polarisation, as counted from the fluorite structure. This quantity wasn't checked against measurements in HfO2 or ZrO2."], "members": [{"member": "n = 0 (Hf32O64)", "r²SCAN+rVV10": -3.42, "r²SCAN": -3.1, "PBEsol": -3.42, "LDA": -3.64, "HSE06": -3.11}, {"member": "n = 1 (Hf30ScTaO64)", "r²SCAN+rVV10": -3.41, "r²SCAN": -3.12, "PBEsol": -3.41, "LDA": -3.61, "HSE06": -3.14}, {"member": "n = 2 (Hf28Sc2Ta2O64)", "r²SCAN+rVV10": -3.42, "r²SCAN": -3.14, "PBEsol": -3.43, "LDA": -3.62, "HSE06": -3.18}, {"member": "n = 4 (Hf24Sc4Ta4O64)", "r²SCAN+rVV10": -3.5, "r²SCAN": -3.3, "PBEsol": -3.51, "LDA": -3.66, "HSE06": -3.38}], "agreement": {"margin": 0.05, "all methods": {"on_each_member's_sign": {"agree": 4, "disagree": 0}, "on_each_pair's_order": {"agree": 0, "disagree": 0, "too_close_to_tell": 6}}, "r²SCAN against r²SCAN+rVV10": {"on_each_member's_sign": {"agree": 4, "disagree": 0}, "on_each_pair's_order": {"agree": 3, "disagree": 0, "too_close_to_tell": 3}, "mean_difference": 0.272, "mean_absolute_difference_as_percent_of_the_mean_size": 7.9, "mean_absolute_difference_in_changes_between_members_as_percent_of_their_mean_size": null}, "PBEsol against r²SCAN+rVV10": {"on_each_member's_sign": {"agree": 4, "disagree": 0}, "on_each_pair's_order": {"agree": 3, "disagree": 0, "too_close_to_tell": 3}, "mean_difference": -0.005, "mean_absolute_difference_as_percent_of_the_mean_size": 0.1, "mean_absolute_difference_in_changes_between_members_as_percent_of_their_mean_size": null}, "LDA against r²SCAN+rVV10": {"on_each_member's_sign": {"agree": 4, "disagree": 0}, "on_each_pair's_order": {"agree": 0, "disagree": 0, "too_close_to_tell": 6}, "mean_difference": -0.195, "mean_absolute_difference_as_percent_of_the_mean_size": 5.7, "mean_absolute_difference_in_changes_between_members_as_percent_of_their_mean_size": null}, "HSE06 against r²SCAN+rVV10": {"on_each_member's_sign": {"agree": 4, "disagree": 0}, "on_each_pair's_order": {"agree": 3, "disagree": 0, "too_close_to_tell": 3}, "mean_difference": 0.235, "mean_absolute_difference_as_percent_of_the_mean_size": 6.8, "mean_absolute_difference_in_changes_between_members_as_percent_of_their_mean_size": null}}}, {"quantity": "the tetragonal phase's mean static permittivity", "methods_and_checks": ["DFT, for one domain at 0 K, from structures that the learned potential PET-MAD proposed. Each functional has its own relaxations. Against measurements, the static permittivity of stress-free cells in r²SCAN+rVV10 had errors of −31 to +145% (8 values) in HfO2 and its alloys and −11 to +27% (6 values) in ZrO2 and its alloys."], "members": [{"member": "n = 0 (Hf32O64)", "r²SCAN+rVV10": 79.6, "r²SCAN": 122.1, "PBEsol": 85.4, "LDA": 56.2, "HSE06": 81.3}, {"member": "n = 1 (Hf30ScTaO64)", "note": "In r²SCAN and HSE06 the tetragonal cell has distorted with the cell's own period, and only 30 to 40% of the Hf and Zr that could have eight bonds keep them. That can halve its permittivity. The other methods are in a less distorted form. In r²SCAN+rVV10 the tetragonal cell would deform if it were wholly free, so its permittivity is only that of a held cell. The other methods weren't tested for that. The tetragonal phase's ions don't respond linearly to fields of ±1 MV/cm in r²SCAN+rVV10, so its linear values may hold only for much smaller ones.", "PBEsol": 96.1, "LDA": 69.6, "HSE06": 26.9}, {"member": "n = 2 (Hf28Sc2Ta2O64)", "note": "In r²SCAN, PBEsol and HSE06 the tetragonal cell has distorted with the cell's own period, and only 57 to 79% of the Hf and Zr that could have eight bonds keep them. That can halve its permittivity. The other methods are in a less distorted form. In r²SCAN+rVV10 the tetragonal cell would deform if it were wholly free, so its permittivity is only that of a held cell. The other methods weren't tested for that. The tetragonal phase's atoms moved further after its cell was relaxed, which leaves a stress of 0.7 GPa in PBEsol.", "PBEsol": 61.4, "LDA": 61.9, "HSE06": 46.0}, {"member": "n = 4 (Hf24Sc4Ta4O64)", "note": "In every method the tetragonal cell has distorted with the cell's own period, and only 50 to 54% of the Hf and Zr that could have eight bonds keep them. That can halve its permittivity.", "r²SCAN+rVV10": 37.1, "r²SCAN": 37.5, "PBEsol": 37.1, "LDA": 36.9, "HSE06": 34.4}]}, {"quantity": "the monoclinic phase's mean static permittivity", "methods_and_checks": ["DFT, for one domain at 0 K, from structures that the learned potential PET-MAD proposed. Each functional has its own relaxations. Against measurements, the static permittivity of stress-free cells in r²SCAN+rVV10 had errors of −31 to +145% (8 values) in HfO2 and its alloys and −11 to +27% (6 values) in ZrO2 and its alloys."], "members": [{"member": "n = 0 (Hf32O64)", "r²SCAN+rVV10": 17.3, "r²SCAN": 17.6, "PBEsol": 18.2, "LDA": 17.5, "HSE06": 17.0}, {"member": "n = 1 (Hf30ScTaO64)", "r²SCAN+rVV10": 17.6, "r²SCAN": 17.9, "PBEsol": 18.5, "LDA": 17.7, "HSE06": 17.2}, {"member": "n = 2 (Hf28Sc2Ta2O64)", "r²SCAN+rVV10": 17.8, "r²SCAN": 18.2, "PBEsol": 18.8, "LDA": 17.9, "HSE06": 17.5}, {"member": "n = 4 (Hf24Sc4Ta4O64)", "r²SCAN+rVV10": 18.3, "r²SCAN": 18.6, "PBEsol": 19.3, "LDA": 18.4, "HSE06": 17.9}], "agreement": {"margin": 0.2, "all methods": {"on_each_member's_sign": {"agree": 4, "disagree": 0}, "on_each_pair's_order": {"agree": 4, "disagree": 0, "too_close_to_tell": 2}}, "r²SCAN against r²SCAN+rVV10": {"on_each_member's_sign": {"agree": 4, "disagree": 0}, "on_each_pair's_order": {"agree": 5, "disagree": 0, "too_close_to_tell": 1}, "mean_difference": 0.325, "mean_absolute_difference_as_percent_of_the_mean_size": 1.8, "mean_absolute_difference_in_changes_between_members_as_percent_of_their_mean_size": 9.4}, "PBEsol against r²SCAN+rVV10": {"on_each_member's_sign": {"agree": 4, "disagree": 0}, "on_each_pair's_order": {"agree": 5, "disagree": 0, "too_close_to_tell": 1}, "mean_difference": 0.95, "mean_absolute_difference_as_percent_of_the_mean_size": 5.4, "mean_absolute_difference_in_changes_between_members_as_percent_of_their_mean_size": 12.5}, "LDA against r²SCAN+rVV10": {"on_each_member's_sign": {"agree": 4, "disagree": 0}, "on_each_pair's_order": {"agree": 4, "disagree": 0, "too_close_to_tell": 2}, "mean_difference": 0.125, "mean_absolute_difference_as_percent_of_the_mean_size": 0.7, "mean_absolute_difference_in_changes_between_members_as_percent_of_their_mean_size": 9.4}, "HSE06 against r²SCAN+rVV10": {"on_each_member's_sign": {"agree": 4, "disagree": 0}, "on_each_pair's_order": {"agree": 4, "disagree": 0, "too_close_to_tell": 2}, "mean_difference": -0.35, "mean_absolute_difference_as_percent_of_the_mean_size": 2.0, "mean_absolute_difference_in_changes_between_members_as_percent_of_their_mean_size": 12.5}}}]}